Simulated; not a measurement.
{"formula": "Sr2Ru3O10", "space_group": "P-1", "property": "surface energy and work function", "of": {"face": "(0 1 0)", "termination": "O, with Ru at 0.08 Å beneath it as cut"}, "method": {"name": "r²SCAN on a slab", "program": "dft"}, "notes": ["The cut parts a slightly buckled plane of atoms, and a face that ends in the whole plane can have very different values.", "The cut breaks 23.3 Sr–O (2.61 to 3.15 Å) and 7.8 Ru–O (1.88 to 2.07 Å) bonds per nm², for the two new faces together.", "The slab is bare and stoichiometric. A learned potential (PET-OMat) chose its cut and starting positions, from which r²SCAN relaxed it, with its middle held.", "The remaining notes are on the crystal's structure and ground state.", "r²SCAN can choose the wrong magnetic order, or give one to a crystal that really has none."], "caution": "Some of these results are doubtful; see the notes after them.", "structure": {"cell": {"a": 5.69, "b": 7.698, "c": 9.467, "alpha": 69.17, "beta": 73.08, "gamma": 89.65}, "sites": [["Sr", "2i", 0.1117, 0.7286, 0.2799], ["Sr", "2i", 0.2124, 0.3031, 0.0789], ["Ru", "2i", 0.2641, 0.0022, 0.4993], ["Ru", "2i", 0.3165, 0.9743, 0.8676], ["Ru", "2i", 0.4098, 0.5181, 0.6687], ["O", "1a", 0, 0, 0], ["O", "1d", 0.5, 0, 0], ["O", "2i", 0.0139, 0.1659, 0.4668], ["O", "2i", 0.1217, 0.5369, 0.7961], ["O", "2i", 0.1485, 0.9702, 0.721], ["O", "2i", 0.2798, 0.721, 0.9685], ["O", "2i", 0.2841, 0.5067, 0.5036], ["O", "2i", 0.36, 0.0271, 0.2772], ["O", "2i", 0.3601, 0.2571, 0.7726], ["O", "2i", 0.3705, 0.4599, 0.2363], ["O", "2i", 0.4774, 0.8, 0.5481]], "relaxed_in": "r²SCAN", "starting_structure": "a calculated one from the Alexandria database", "slab": {"atoms": 60, "thickness_A": 14.3, "surface_cell": {"a": 5.69, "b": 9.47, "gamma": 106.9}}}, "values": {"surface_energy_J_per_m2": null, "work_function_eV": null}, "ground_state": {"method": "r²SCAN", "program": "dft", "energy_above_hull_meV_per_atom": 47, "magnetic_order": "antiferromagnetic"}, "notes_on_the_results": {"notes": ["The slab, or the cell that it's set against, may not have kept the crystal's state of spins and orbitals. So its figures are unreliable, and none is given as a value.", "The remaining notes are on the crystal's structure and ground state.", "The crystal's relaxation began in space group C2/m with 30 atoms in the primitive cell, and didn't keep that symmetry.", "Without a U, the gap in r²SCAN of a compound with moments on an open d shell can be several times too narrow.", "The ground state leaves out spin–orbit coupling, which is strong on Ru, and can change or remove the moments, and with them the order and any gap."], "on_the_method": {"known_error": "None applies, since it gives no value."}}, "run_times": {"this_property": ["The learned potential PET-OMat, first guess at the structure, which DFT may not use (30 atoms): 11 s on 4 vCPUs (Intel Xeon).", "The learned potential PET-OMat, screening and relaxations of candidate slabs, 5 runs: from 11 s (at most 96 atoms) to 8.5 min (at most 96 atoms, 12 faces) on 16 vCPUs (Intel Xeon), summing to 22 min.", "r²SCAN relaxation in a fixed cell, 3 runs (spin-polarised, cell with vacuum): from 4.3 min (60 atoms, 28 k-points, 9 steps) to 14 min (120 atoms, 15 k-points, 11 steps) on 16 vCPUs, summing to 26 min.", "r²SCAN single point, 5 runs (spin-polarised): from 3.8 min (60 atoms, 60 k-points, cell with vacuum) to 9.8 min (30 atoms, 736 k-points) on 16 vCPUs, summing to 30 min.", "r²SCAN single point (120 atoms, 32 k-points, spin-polarised, cell with vacuum): 17 min on 32 vCPUs (Intel Xeon).", "r²SCAN relaxation in a fixed cell, with its SCF unconverged, 2 runs (120 atoms, 15 k-points, spin-polarised, cell with vacuum): 2.1 to 4.9 h each on 32 vCPUs (Intel Xeon).", "r²SCAN relaxation in a fixed cell, out of memory (120 atoms, 15 k-points, spin-polarised, cell with vacuum): 3 s on 32 vCPUs (AMD EPYC).", "Together these used 254 vCPU-hours.", "These runs were for 4 cuts of its faces together."]}}